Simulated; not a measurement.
{"title": "Co-reactant's ligand exchange, on α-cristobalite SiO₂(101) with 4.9 single silanols per nm²: first AlMe₂(OiPr) monomer binds at O–H and loses Me as CH₄; and in this step H₂O replaces the grafted group's Me with OH, releasing CH₄", "sort": "co-reactant's ligand exchange", "process": "Steps of this sort occur in a co-reactant's half-cycle of atomic layer deposition. These molecules and this surface are one of many combinations that were calculated for comparison, and need not be a working process.", "equation": "O–AlMe(OiPr)* + H₂O → O–Al(OH)(OiPr)* + CH₄", "notation": "A star marks what is bound to the surface. The atoms before a grafted atom count the surface's hydrogens that its ligands have taken, and it may be bonded to more. Me is methyl and OiPr is isopropoxo.", "surface": "α-cristobalite SiO₂(101) with 4.9 single silanols per nm², carrying the product of O–H* + AlMe₂(OiPr) → O–AlMe(OiPr)* + CH₄. Its Al atom is bonded to one O and one OH of the face's own", "molecules": ["AlMe₂(OiPr), isopropoxodimethylaluminium (DMAI)", "H₂O, water", "CH₄, methane"], "series": [{"series": "on several surfaces: first AlMe₂(OiPr) monomer binds at X–H and loses Me as CH₄; and in this step H₂O replaces the grafted group's Me with OH, releasing CH₄", "what_changes": "the surface", "here": "α-cristobalite SiO₂(101) with 4.9 single silanols per nm²"}, {"series": "on α-cristobalite SiO₂(101) with 4.9 single silanols per nm²: first MMe₂(OiPr) binds at O–H and loses Me as CH₄; and in this step H₂O replaces the grafted group's Me with OH, releasing CH₄", "what_changes": "the central atom M", "here": "Al"}, {"series": "on α-cristobalite SiO₂(101) with 4.9 single silanols per nm²: first a precursor of Al binds at O–H and loses Me as CH₄; and in this step H₂O replaces the grafted group's Me with OH, releasing CH₄", "what_changes": "the rest of the precursor", "here": "AlMe₂(OiPr) monomer"}, {"series": "on α-cristobalite SiO₂(101) with 4.9 single silanols per nm²: first AlMe₂(OiPr) monomer binds at O–H and loses Me as CH₄; and in this step H₂O replaces the grafted group's L with OH, releasing HL", "what_changes": "which ligand L reacts", "here": "Me"}, {"series": "on α-cristobalite SiO₂(101) with 4.9 single silanols per nm²: first AlMe₂(OiPr) monomer binds at O–H and loses Me as CH₄; and in this step HY replaces the grafted group's Me with Y, releasing CH₄", "what_changes": "the molecule HY", "here": "H₂O"}, {"series": "on α-cristobalite SiO₂(101) with 4.9 single silanols per nm²: first AlMe₂(OiPr) monomer binds at O–H and loses Me as CH₄; and in this step H₂O replaces the grafted group's Me with OH, releasing CH₄, with or without a helper, whose own adsorption counts in energies from the gas", "what_changes": "the helping molecule", "here": "none"}], "method": {"slab": "The slab was cut from the bulk crystal, with two sheets of tetrahedra. Its lowest layers are held at the bulk's places, and their cut bonds are capped with H. Its top was annealed with the learned potential PET-MAD-S 1.6, and r²SCAN+rVV10 then chose among several forms. The cell has r²SCAN+rVV10's own lattice constants. For this record DFT relaxed all but the 40 held atoms of the slab's 127 (AlSi₃₂C₄H₂₅O₆₅), in a periodic cell of 12.86 by 12.86 Å at 99° (1.63 nm²) that is 27.5 Å high.", "dft": "Plane-wave PAW DFT in our DFT code, with a cutoff of 540 eV (around which the plane waves fade out), the Γ point alone, Gaussian smearing of 0.01 eV and a dipole correction. Each gas is one molecule in a box, at the same cutoff. Structures were converged on r²SCAN+rVV10's own forces, to 0.03 eV/Å unless a doubt says otherwise, by our optimiser, in which a learned potential only chooses the next point. Each energy is then a single point with a search for lower electronic states, magnetic ones included. The values in HSE06-D3(BJ), rev-vdW-DF2, RPBE and ωB97M-V are such single points on r²SCAN+rVV10's structures, and not those methods' own minima or saddles. RPBE has no dispersion term, so can put a state that dispersion binds, as it does a large adsorbed molecule, far too high.", "search": "Paths were searched with the potential PET-MAD (PET-MAD-S 1.6, learned from r²SCAN without spin), with D3(BJ) added. From 3 choices of reacting atoms it relaxed 252 poses with the bonds half made, tried to climb from 33 of them to saddles, and drove the bonds from 20 other starts, and found 32 paths, repeats included. The choices were of these sorts: at the grafted Al, with the molecule's hydrogen going straight to the Me; at the grafted Al, with the molecule's proton passed on by an OH bonded to one Si; at the grafted Al, with the molecule's proton passed on by an OH bonded to one Al and one Si. A second learned potential made 161 further searches for saddles and relaxed 200 poses of the adsorbed gas. 6 of the lowest paths were then tried in DFT. The record gives one that runs downhill from the gas if there is one, and otherwise the lowest, preferring those without side reactions. Each saddle has a negative curvature in DFT, and was followed down on both sides. A lower path, or another reaction altogether, may exist. Any barrier between the gas and the path's start wasn't searched for in DFT.", "clusters": "A value “on a cluster” is the slab's in ωB97M-V, plus the named method's less ωB97M-V's on CH11AlO4Si, which is cut from each structure around the reacting atoms, with H on its 5 cut bonds. A gas is its own cluster. Those runs are our DFT code's, all-electron and scalar-relativistic, with the functionals in x2c-TZVPPall with added diffuse functions, and with no counterpoise correction. CCSD(T) is on restricted Hartree–Fock orbitals, with a frozen core and frozen natural orbitals, in x2c-TZVPPall, and MP2 adds the step to x2c-QZVPPall with diffuse functions, without extrapolating. Whatever the cluster leaves out, such as most of a molecule's binding by dispersion, stays the hybrid's. As a test of the cut, the change from r²SCAN+rVV10 to ωB97M-V in the barrier differs by 0.04 eV between cluster and slab, or 4% of that value.", "zero_point_terms": "They are harmonic, from the vibrations of 12 atoms at and around the reacting bonds, with all the others held. Each is for r²SCAN+rVV10's own states, and needn't suit a method whose value is between others.", "warnings": "The optimiser's points go through the program's interface for dynamics, which can warn of a trajectory's energy whenever the search jumps to an unrelated structure. A real change of electronic state at a given structure shows against its single point, and is then listed as a doubt."}, "known_errors": ["This sort of step missed our check against measurements. Against 4 measured apparent activation energies, of silanes with silica's OH and of water with Al–CH₃, with zero-point terms added, r²SCAN+rVV10 was off by 0.27 eV on average (31% of their mean size), and too low in 2. On the same structures the error was 0.26 eV (30%) in HSE06-D3(BJ), 0.28 eV (33%) in rev-vdW-DF2, 0.48 eV (56%) in RPBE. Of 5 differences over 0.3 eV between those cases, r²SCAN+rVV10 had the right sign in 3, and was off by 0.45 eV (55%) on average. One reference was measured in supercritical CO₂, and one is our slope through two measured rates. No barrier of a metal precursor, or on a nitride, was checked. As a rough test of energies, one molecule's ligand exchanges in r²SCAN+rVV10 released this share of a whole cycle's measured heat, which includes the film's condensation: 72% for Al₂O₃.", "In 97 random steps of this kind, searched with one potential, a second search with twice the tries found a path more than 0.1 eV lower, or one with no barrier, in 16, where barriers averaged 0.9 eV. Three slower ones hadn't ended, and neither search can find a mechanism that wasn't among its routes.", "On our structures, mostly of non-metals, VASP's single points repeated 133 of r²SCAN+rVV10's barriers to 0.008 eV on average (1% of their mean size), and 159 reaction energies to 0.012 eV (1%). A finer k-mesh moved such values by under 0.01 eV on average (under 1%), and by 0.17 eV at most.", "Energies are electronic ones, extrapolated to no smearing, with no zero-point, thermal or entropy terms and no spin–orbit coupling. They hold for this slab and coverage, and the slab's size wasn't varied for this case."], "doubts": ["Some of these results are doubtful; see the notes after them."], "reacting_bonds": {"site_and_mechanism": "at the grafted Al, with the molecule's hydrogen going straight to the Me", "bonds_to_form": ["H129–C113", "Al112–O128"], "bonds_to_break": ["O128–H129", "Al112–C113"]}, "outcome": "One saddle was found on the path.", "values": [{"quantity": "barrier", "definition": "The energy of the saddle less that of the adsorbed complex. The path itself starts 0.13 eV above the latter, and no barrier between those two was calculated.", "eV": {"r²SCAN+rVV10": 1.22, "CCSD(T) on a cluster": 1.35, "HSE06-D3(BJ)": 1.31, "rev-vdW-DF2": 1.23, "RPBE": 1.19, "ωB97M-V": 1.29}, "agreement": "The slab's 4 methods with dispersion span 0.09 eV, or 7% of r²SCAN+rVV10's value.", "zero_point_term_to_add_eV": {"r²SCAN+rVV10": -0.11}}, {"quantity": "saddle's energy from the gas", "definition": "The energy of the saddle less that of the reactants apart. It's negative where the saddle lies below the gas's level.", "eV": {"r²SCAN+rVV10": 0.29, "CCSD(T) on a cluster": 0.55, "HSE06-D3(BJ)": 0.42, "rev-vdW-DF2": 0.38, "RPBE": 0.72, "ωB97M-V": 0.48}, "agreement": "The slab's 4 methods with dispersion agree on the sign, and span 0.19 eV, or 66% of r²SCAN+rVV10's value. RPBE, without dispersion, has the same sign as r²SCAN+rVV10.", "zero_point_term_to_add_eV": {"r²SCAN+rVV10": -0.01}}, {"quantity": "reverse barrier", "definition": "The energy of the saddle less that of the path's end.", "eV": {"r²SCAN+rVV10": 1.95, "CCSD(T) on a cluster": 2.18, "HSE06-D3(BJ)": 1.96, "rev-vdW-DF2": 1.92, "RPBE": 1.99, "ωB97M-V": 2.08}, "agreement": "The slab's 4 methods with dispersion span 0.16 eV, or 8% of r²SCAN+rVV10's value.", "zero_point_term_to_add_eV": {"r²SCAN+rVV10": -0.07}}, {"quantity": "adsorption energy", "definition": "The energy of the adsorbed complex less that of the reactants apart. It's negative where the gas binds, before it reacts. Only places near the reacting sites were searched.", "eV": {"r²SCAN+rVV10": -0.93, "CCSD(T) on a cluster": -0.8, "HSE06-D3(BJ)": -0.89, "rev-vdW-DF2": -0.85, "RPBE": -0.47, "ωB97M-V": -0.8}, "agreement": "The slab's 4 methods with dispersion agree on the sign, and span 0.13 eV, or 14% of r²SCAN+rVV10's value. RPBE, without dispersion, has the same sign as r²SCAN+rVV10.", "zero_point_term_to_add_eV": {"r²SCAN+rVV10": 0.1}}, {"quantity": "reaction energy", "definition": "The energy of the products apart less that of the reactants apart. It's negative where the step releases energy. The surface after was relaxed from this path's end, and may not be in its lowest form.", "eV": {"r²SCAN+rVV10": -1.49, "CCSD(T) on a cluster": -1.47, "HSE06-D3(BJ)": -1.37, "rev-vdW-DF2": -1.4, "RPBE": -1.38, "ωB97M-V": -1.43}, "agreement": "The slab's 4 methods with dispersion agree on the sign, and span 0.12 eV, or 8% of r²SCAN+rVV10's value. RPBE, without dispersion, has the same sign as r²SCAN+rVV10.", "zero_point_term_to_add_eV": {"r²SCAN+rVV10": 0.04}}, {"quantity": "reaction energy before anything leaves", "definition": "The energy of the path's end less that of the reactants apart.", "eV": {"r²SCAN+rVV10": -1.66, "CCSD(T) on a cluster": -1.64, "HSE06-D3(BJ)": -1.54, "rev-vdW-DF2": -1.53, "RPBE": -1.27, "ωB97M-V": -1.59}, "agreement": "The slab's 4 methods with dispersion agree on the sign, and span 0.13 eV, or 8% of r²SCAN+rVV10's value. RPBE, without dispersion, has the same sign as r²SCAN+rVV10.", "zero_point_term_to_add_eV": {"r²SCAN+rVV10": 0.07}}, {"quantity": "desorption energy of what leaves", "definition": "The energy of the products apart less that of the path's end. It includes the surface's relaxation afterwards, and no barrier to it was searched for.", "eV": {"r²SCAN+rVV10": 0.17, "CCSD(T) on a cluster": 0.17, "HSE06-D3(BJ)": 0.17, "rev-vdW-DF2": 0.14, "RPBE": -0.11, "ωB97M-V": 0.17}, "agreement": "The slab's 4 methods with dispersion agree on the sign, and span 0.03 eV, or 18% of r²SCAN+rVV10's value. RPBE, without dispersion, has the opposite sign to r²SCAN+rVV10.", "zero_point_term_to_add_eV": {"r²SCAN+rVV10": -0.03}}], "rate_constants": {"about": "log₁₀ of rates in s⁻¹ over one saddle at one site, by harmonic transition-state theory. Each takes its method's energies, and r²SCAN+rVV10's quantum vibrations of the atoms that the zero-point terms cover, with those under 50 cm⁻¹ raised to that. The spread is that of the methods with dispersion. It isn't the whole error, since tunnelling, other paths, anharmonic motion and the other atoms' entropy are left out. None is given where a barrier is too low for the theory, or from a molecule that the method binds by under 3kT. They haven't been checked against measurements, and aren't rates of growth or etching.", "tables": [{"of": "From the gas over the saddle. It's for a free site and an ideal gas at 1 Torr, and holds while adsorbed molecules mostly desorb again. None is given where they would mostly fill the site.", "rates": [{"celsius": 100, "log10_per_second": {"r²SCAN+rVV10": null, "CCSD(T) on a cluster": -5.1, "HSE06-D3(BJ)": -3.4, "rev-vdW-DF2": -2.9, "RPBE": -7.5, "ωB97M-V": -4.2}}, {"celsius": 200, "log10_per_second": {"r²SCAN+rVV10": -0.9, "CCSD(T) on a cluster": -3.6, "HSE06-D3(BJ)": -2.3, "rev-vdW-DF2": -1.9, "RPBE": -5.5, "ωB97M-V": -2.9}, "spread_in_decades": 2.7}, {"celsius": 300, "log10_per_second": {"r²SCAN+rVV10": -0.4, "CCSD(T) on a cluster": -2.6, "HSE06-D3(BJ)": -1.5, "rev-vdW-DF2": -1.2, "RPBE": -4.2, "ωB97M-V": -2.1}, "spread_in_decades": 2.2}, {"celsius": 400, "log10_per_second": {"r²SCAN+rVV10": 0.0, "CCSD(T) on a cluster": -1.9, "HSE06-D3(BJ)": -1.0, "rev-vdW-DF2": -0.7, "RPBE": -3.2, "ωB97M-V": -1.4}, "spread_in_decades": 1.9}]}, {"of": "From the adsorbed complex over the saddle. The molecule can desorb instead, so this doesn't rank gases by how readily they react.", "rates": [{"celsius": 100, "log10_per_second": {"r²SCAN+rVV10": -2.2, "CCSD(T) on a cluster": -3.9, "HSE06-D3(BJ)": -3.3, "rev-vdW-DF2": -2.3, "RPBE": -1.8, "ωB97M-V": -3.1}, "spread_in_decades": 1.7}, {"celsius": 200, "log10_per_second": {"r²SCAN+rVV10": 1.1, "CCSD(T) on a cluster": -0.3, "HSE06-D3(BJ)": 0.2, "rev-vdW-DF2": 1.0, "RPBE": 1.4, "ωB97M-V": 0.4}, "spread_in_decades": 1.4}, {"celsius": 300, "log10_per_second": {"r²SCAN+rVV10": 3.2, "CCSD(T) on a cluster": 2.1, "HSE06-D3(BJ)": 2.5, "rev-vdW-DF2": 3.1, "RPBE": 3.5, "ωB97M-V": 2.6}, "spread_in_decades": 1.1}, {"celsius": 400, "log10_per_second": {"r²SCAN+rVV10": 4.7, "CCSD(T) on a cluster": 3.8, "HSE06-D3(BJ)": 4.1, "rev-vdW-DF2": 4.6, "RPBE": 4.9, "ωB97M-V": 4.2}, "spread_in_decades": 0.9}]}, {"of": "Backwards from the path's end over the saddle. The molecule can desorb instead, so this doesn't rank gases by how readily they react.", "rates": [{"celsius": 100, "log10_per_second": {"r²SCAN+rVV10": -14.8, "CCSD(T) on a cluster": -17.9, "HSE06-D3(BJ)": -14.9, "rev-vdW-DF2": -14.3, "RPBE": null, "ωB97M-V": -16.5}, "spread_in_decades": 3.6}, {"celsius": 200, "log10_per_second": {"r²SCAN+rVV10": -9.5, "CCSD(T) on a cluster": -12.0, "HSE06-D3(BJ)": -9.6, "rev-vdW-DF2": null, "RPBE": null, "ωB97M-V": -10.9}}]}]}, "notes": ["A separate search over sites and conformers found no product of this equation alone that lies more than 0.05 eV below this path's."], "states": {"about": "All of these are r²SCAN+rVV10's, unless a key names another method. An atom's number is its place in the cell, and a bonded neighbour is any atom within about 1.3 times the sum of the covalent radii, which at a saddle can be a mere contact. Energies count from the surface before the step, with any arriving gas far away. An imaginary wavenumber is from DFT's curvature along a direction that the optimiser's model gave, so its size is a lower limit. Stiff vibrations are the harmonic ones above 1300 cm⁻¹, of the atoms around the reacting bonds alone. A slab's gap and edges are those of the whole thin slab at its k-points, surface states and underside included, so they aren't the material's own. Where a molecule has no bound empty level, its LUMO is a state of its box. The dipole is the whole cell's, and is positive where its positive end is on top.", "in_order": [{"state": "the surface before the step", "is": "a minimum", "lengths_Å": {"Al112–C113": 1.94}, "stiff_vibrations_per_cm": [1450, 1453, 3012, 3077, 3087, 3659], "bonded_neighbours_Å": {"Al112": "O98 1.73, O120 1.74, O104 1.99, C113 1.94", "C113": "H115 1.09, H116 1.09, H114 1.09, Al112 1.94"}, "bader_charges_e": {"Al112": 2.52, "C113": -0.74}, "gap_eV": {"r²SCAN+rVV10": 5.28, "HSE06-D3(BJ)": 6.23}, "band_edges_from_the_vacuum_eV": {"r²SCAN+rVV10": {"highest_filled": -6.73, "lowest_empty": -1.45}, "HSE06-D3(BJ)": {"highest_filled": -7.49, "lowest_empty": -1.26}}, "dipole_e_Å": 0.06}, {"state": "the arriving gas", "is": "a molecule of H₂O", "lengths_Å": {"O128–H129": 0.96}, "stiff_vibrations_per_cm": [1642, 3811, 3913], "bonded_neighbours_Å": {"O128": "H129 0.96, H130 0.96", "H129": "O128 0.96"}, "bader_charges_e": {"O128": -1.13, "H129": 0.57}, "homo_lumo_gap_eV": {"r²SCAN+rVV10": 7.22, "HSE06-D3(BJ)": 7.97}}, {"state": "the adsorbed complex", "is": "a minimum off the path, the lowest that was found with the gas whole, which may lie at another site", "energy_eV": -0.93, "lengths_Å": {"O128–H129": 0.97, "O128–H108": 1.45, "H130–O97": 1.74}, "bonded_neighbours_Å": {"O97": "H101 0.96, Si73 1.65", "H108": "O104 1.05", "O128": "H129 0.97, H130 0.98", "H129": "O128 0.97", "H130": "O128 0.98"}, "bader_charges_e": {"O97": -1.43, "H108": 0.67, "O128": -1.22, "H129": 0.62, "H130": 0.64, "sum over the atoms from the gas": 0.04}, "gap_eV": {"r²SCAN+rVV10": 5.1, "HSE06-D3(BJ)": 6.01}, "dipole_e_Å": 0.04}, {"state": "the path's start", "is": "a minimum", "energy_eV": -0.8, "lengths_Å": {"H129–C113": 3.5, "Al112–O128": 1.9, "O128–H129": 0.97, "Al112–C113": 1.94}, "other_bonds_since_the_reactants": "O104–Al112 parted"}, {"state": "the saddle", "is": "a saddle", "energy_eV": 0.29, "lengths_Å": {"H129–C113": 1.51, "Al112–O128": 1.89, "O128–H129": 1.14, "Al112–C113": 2.13}, "angles_deg": {"O128–H129–C113": 150, "Al112–C113–H129": 59, "H129–O128–Al112": 71, "C113–Al112–O128": 79}, "imaginary_wavenumber_per_cm": 1018, "bonded_neighbours_Å": {"Al112": "O98 1.72, O120 1.74, O128 1.89, O104 2.20, H129 1.86, C113 2.13", "C113": "H116 1.09, H115 1.10, H114 1.10, Al112 2.13", "O128": "H130 0.97, H129 1.14, Al112 1.89", "H129": "O128 1.14, Al112 1.86"}, "bader_charges_e": {"Al112": 2.57, "C113": -0.64, "O128": -1.35, "H129": 0.52}, "gap_eV": {"r²SCAN+rVV10": 5.01, "HSE06-D3(BJ)": 5.9}, "dipole_e_Å": 0.15}, {"state": "the path's end", "is": "a minimum", "energy_eV": -1.66, "lengths_Å": {"H129–C113": 1.09, "Al112–O128": 1.7, "O128–H129": 3.92, "Al112–C113": 3.9}, "bonded_neighbours_Å": {"Al112": "O128 1.70, O98 1.72, O120 1.72, O104 1.94", "C113": "H114 1.09, H115 1.09, H116 1.09, H129 1.09", "O128": "H130 0.95, Al112 1.70", "H129": "C113 1.09"}, "bader_charges_e": {"Al112": 2.59, "C113": 0.0, "O128": -1.44, "H129": -0.01}, "gap_eV": {"r²SCAN+rVV10": 5.4, "HSE06-D3(BJ)": 6.42}, "dipole_e_Å": 0.0}, {"state": "the surface after the step", "is": "a minimum", "lengths_Å": {"Al112–O128": 1.7}, "stiff_vibrations_per_cm": [3705, 3945], "bonded_neighbours_Å": {"Al112": "O128 1.70, O98 1.72, O120 1.73, O104 1.94", "O128": "H130 0.95, Al112 1.70"}, "bader_charges_e": {"Al112": 2.59, "O128": -1.44}, "gap_eV": {"r²SCAN+rVV10": 5.41, "HSE06-D3(BJ)": 6.43}, "band_edges_from_the_vacuum_eV": {"r²SCAN+rVV10": {"highest_filled": -6.91, "lowest_empty": -1.51}, "HSE06-D3(BJ)": {"highest_filled": -7.75, "lowest_empty": -1.33}}, "dipole_e_Å": 0.01}, {"state": "the leaving gas", "is": "a molecule of CH₄", "lengths_Å": {"H129–C113": 1.09}, "bonded_neighbours_Å": {"C113": "H114 1.09, H129 1.09, H115 1.09, H116 1.09", "H129": "C113 1.09"}, "bader_charges_e": {"C113": 0.02, "H129": -0.01}, "homo_lumo_gap_eV": {"r²SCAN+rVV10": 9.73, "HSE06-D3(BJ)": 10.18}}]}, "structures": {"about": "Positions in Å of the reacting groups and the atoms that hold them, with the vacuum along +z. The slab is periodic in its plane, so two bonded atoms may be printed a cell apart. The minima and saddles are r²SCAN+rVV10's.", "the path's start": "O98 1.07 11.17 13.83; O104 5.13 11.68 14.25; Al112 1.68 11.32 15.43; C113 0.63 10.59 16.89; H114 0.39 9.54 16.73; H115 -0.33 11.12 16.99; H116 1.13 10.66 17.85; O120 2.30 12.95 15.52; O128 3.29 10.30 15.36; H129 3.34 9.41 15.01; H130 4.04 10.81 14.94", "the saddle": "O98 1.62 11.21 13.84; O104 4.62 11.73 14.18; Al112 2.66 11.52 15.17; C113 1.57 10.94 16.90; H114 1.21 9.98 17.29; H115 0.67 11.41 16.49; H116 1.89 11.53 17.76; O120 2.69 13.24 15.42; O128 3.61 9.96 15.69; H129 2.67 10.07 16.34; H130 3.74 9.18 15.13", "the path's end": "O98 1.62 11.26 13.83; O104 4.57 11.62 14.13; Al112 2.82 11.67 14.98; C113 -0.86 12.37 16.06; H114 -1.95 12.34 16.07; H115 -0.49 12.15 15.06; H116 -0.52 13.36 16.37; O120 2.65 13.34 15.39; O128 3.27 10.57 16.19; H129 -0.47 11.63 16.76; H130 2.78 9.78 16.43"}, "notes_on_the_results": {"doubts": ["Another proposed path, which might be lower, came to nothing in DFT. Its hardest step came after the ligand was freed."]}, "run_times": ["search for the lowest product with the learned potential PET-MAD and D3(BJ), 2 runs (130 to 132 atoms): 345 to 746 s each on 16 vCPUs (AMD EPYC, Intel Xeon).", "first guesses at the step's saddles with the learned potential PET-MAD and D3(BJ), 2 runs (130 to 132 atoms): 540 to 565 s each on 16 vCPUs (AMD EPYC).", "relaxations with a learned potential, and not DFT, 3 runs (125 to 130 atoms): 44 to 75 s each on one shared H100.", "checks of the proposed structures with the learned potential PET-MAD and D3(BJ), 3 runs (130 to 132 atoms): 47 to 237 s each on 8 vCPUs (Intel Xeon).", "r²SCAN+rVV10 relaxation in our DFT code, with the learned potential PET-MAD choosing the steps, 15 runs (112 to 130 atoms): 32 to 170 s each on 16 vCPUs (AMD EPYC).", "r²SCAN+rVV10 single point in our DFT code, with a search for lower electronic states, 18 runs (112 to 130 atoms): 43 to 106 s each on 16 vCPUs (AMD EPYC, Intel Xeon).", "r²SCAN+rVV10 relaxation of a molecule in our DFT code, with the learned potential PET-MAD choosing the steps, 4 runs (3 to 20 atoms): 12 to 46 s each on 8 vCPUs (AMD EPYC, Intel Xeon).", "r²SCAN+rVV10 single point of a molecule in our DFT code, with a search for lower electronic states, 4 runs (3 to 20 atoms): 15 to 35 s each on 8 vCPUs (AMD EPYC).", "search for the step's paths with the learned potential PET-MAD and D3(BJ) (130 atoms): 9,951 s on 16 vCPUs (AMD EPYC).", "searches for saddles and their ends with a learned potential, and not DFT, 3 runs (130 atoms): 27 to 462 s each on one shared H100.", "turning groups about their bonds, with no energies: 4 s on 4 vCPUs (AMD EPYC).", "r²SCAN+rVV10 search for saddles and their ends in our DFT code, with the learned potential PET-MAD choosing the steps (130 atoms): 2,356 s on 16 vCPUs (AMD EPYC).", "rev-vdW-DF2 single point of a molecule in our DFT code, with a search for lower electronic states, 2 runs (3 to 5 atoms): 11 to 18 s each on 8 vCPUs (AMD EPYC).", "RPBE single point of a molecule in our DFT code, with a search for lower electronic states, 2 runs (3 to 5 atoms): 6 to 9 s each on 8 vCPUs (AMD EPYC).", "HSE06-D3(BJ) single point of a molecule in our DFT code, with a search for lower electronic states, 2 runs (3 to 5 atoms): 12 to 15 s each on 8 vCPUs (AMD EPYC).", "ωB97M-V single point of a molecule in our DFT code, with a search for lower electronic states, 2 runs (3 to 5 atoms): 34 to 48 s each on 8 vCPUs (AMD EPYC).", "rev-vdW-DF2 single point in our DFT code, with a search for lower electronic states (127 atoms): 61 s on 16 vCPUs (AMD EPYC).", "RPBE single point in our DFT code, with a search for lower electronic states (127 atoms): 49 s on 16 vCPUs (AMD EPYC).", "HSE06-D3(BJ) single point in our DFT code, with a search for lower electronic states (127 atoms): 17 s on one H200.", "ωB97M-V single point in our DFT code, with a search for lower electronic states (127 atoms): 30 s on one H100.", "rev-vdW-DF2 single points on 4 structures in our DFT code, with a search for lower electronic states (130 atoms): 235 s on 16 vCPUs (AMD EPYC).", "RPBE single points on 4 structures in our DFT code, with a search for lower electronic states (130 atoms): 160 s on 16 vCPUs (AMD EPYC).", "HSE06-D3(BJ) single points on 4 structures in our DFT code, with a search for lower electronic states (130 atoms): 77 s on one H200.", "ωB97M-V single points on 4 structures in our DFT code, with a search for lower electronic states (130 atoms): 110 s on one H100.", "r²SCAN+rVV10 force constants by finite differences in our DFT code, 5 runs (125 to 130 atoms): 447 to 768 s each on 16 vCPUs (AMD EPYC).", "r²SCAN+rVV10 force constants by finite differences in our DFT code, 2 runs (3 to 5 atoms): 35 to 66 s each on 8 vCPUs (AMD EPYC).", "single points of a molecule or a capped cluster in HSE06-D3(BJ), ωB97M-V, r²SCAN+rVV10, in a triple-zeta basis, in our DFT code, 7 runs (3 to 18 atoms): 4 to 13 s each on 8 vCPUs (AMD EPYC).", "CCSD(T) of a molecule or a capped cluster in a triple-zeta basis, with MP2 in a quadruple-zeta one, in our DFT code, 5 runs (13 to 18 atoms): 24 to 63 s each on 16 vCPUs (AMD EPYC).", "CCSD(T) of a molecule or a capped cluster in a triple-zeta basis, with MP2 in a quadruple-zeta one, in our DFT code, 2 runs (3 to 5 atoms): 4 to 6 s each on 8 vCPUs (AMD EPYC)."]}